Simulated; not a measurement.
{"formula": "BaSr5As4", "space_group": "C2/m", "property": "band gap", "method": {"name": "HSE06, without phonons or spin–orbit coupling, but for the values that name the coupling", "program": "dft", "known_error": "In our tests on 27 semiconductors to which it gave under 1 eV, HSE06 missed the measured gap by 0.2 eV on average."}, "notes": ["HSE06's band edges were sought on its k-mesh, at points where the ground state's bands lie at or near their edges, and where its own levels pointed to a narrower gap. So a place that symmetry doesn't fix is usually taken from those bands, and is only rough.", "Coordinates of k are in the reciprocal axes of the conventional cell."], "values": {"band_gap_eV": 0.5, "gap_type": "indirect", "valence_top_at": "zone-boundary point k = (1, 0, 0)", "conduction_bottom_at": "near k = (1, 0.36, 0)", "least_direct_gap_eV": 0.61, "least_direct_gap_at": "Γ", "band_gap_with_spin_orbit_eV": 0.5}, "structure": {"cell": {"a": 16.491, "b": 5.185, "c": 7.784, "beta": 90.04}, "sites": [["Ba", "2a", 0, 0, 0], ["Sr", "2c", 0, 0, 0.5], ["Sr", "4i", 0.3397, 0, -0.0129], ["Sr", "4i", 0.3404, 0, 0.5194], ["As", "4i", 0.1896, 0, 0.2497], ["As", "4i", 0.4771, 0, 0.256]], "relaxed_in": "r²SCAN+rVV10", "starting_structure": "a calculated one from the Alexandria database"}, "ground_state": {"method": "r²SCAN+rVV10", "program": "dft", "energy_above_hull_meV_per_atom": 74, "band_gap_eV": 0.18, "magnetic_order": "none"}, "notes_on_the_results": {"notes": ["Spin–orbit coupling doesn't change the gap in r²SCAN on this structure, and so is taken not to change HSE06's."]}, "run_times": {"this_property": ["HSE06 single point with band energies, 2 runs (10 atoms, 48 k-points): 25 s (bands at 2 k-points) and 27 s (bands at 5 k-points) on 16 vCPUs (AMD EPYC).", "r²SCAN single point, 2 runs (10 atoms): 8 s (24 k-points) and 18 s (128 k-points) on 4 vCPUs (AMD EPYC).", "r²SCAN single point with band energies (10 atoms, 72 k-points, bands at 113 k-points): 15 s on 16 vCPUs (AMD EPYC).", "r²SCAN single point with band energies (10 atoms, 72 k-points, bands at 26 k-points): 17 s on 4 vCPUs (AMD EPYC).", "r²SCAN+SOC single point with band energies (10 atoms, 48 k-points, with a search for the band edges over many further k-points): 29 s on 16 vCPUs (AMD EPYC).", "Together these used 28 vCPU-minutes.", "Of these, the runs added for a study of the band edges with spin–orbit coupling (methods run: r²SCAN, r²SCAN+SOC) used 15 vCPU-minutes.", "A calculation may also rest on runs that weren't added for it."]}}